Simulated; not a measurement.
{"formula": "K2Tb2ZrSe6", "space_group": "C2/m", "property": "relaxed structure and formation energy", "method": {"name": "r²SCAN+rVV10", "program": "our DFT code"}, "notes": ["A learned potential took the relaxation's first steps, and DFT finished it. No distortion of lower symmetry was looked for, except any that an order of spins or orbitals brings, so the crystal may be unstable against one.", "The hull is built from a list of measured and predicted phases of these elements, in the same method. Most of those were relaxed by a learned potential and then loosely by DFT, which in a few left the potential's cell as it was.", "A label such as Se1 counts that element's sites, in the structure's order.", "Our list of phases has no other structure of this formula, so none was compared.", "Tb is calculated as trivalent, with its 4f electrons held in the core, so their moment and levels are left out. Its PAW file is pslibrary's, regenerated with an added f projector that was set by agreement with VASP.", "Holding 4f in the core leaves false steps in formation energy from one lanthanide to the next. The energy above the hull mostly cancels these steps. A frozen 4f shell overstates the lanthanides' contraction. In our r²SCAN tests against measured cells, insulators' volumes were typically 2% too large with Pr or Nd and 1 to 2% too small with Dy to Tm, against 0.5% too large with Y, La or Lu.", "The gap in r²SCAN+rVV10 is typically 20 to 30% too narrow, by our tests."], "values": {"formation_energy_eV_per_atom": -1.912, "energy_above_hull_meV_per_atom": 14, "band_gap_eV": 1.69, "gap_is_direct": false, "least_direct_gap_eV": 2.15, "density_g_per_cm3": 4.87, "volume_Å3_per_atom": 29.78, "magnetic_order_without_4f_moments": "none", "dimensions_of_bonding": 3, "is_polar": false, "nearest_neighbours_Å": {"Zr–Se": 2.72, "Tb–Se": 2.86, "K–Se": 3.25}, "neighbours": {"K": "6 Se (2 at 3.25, 2 at 3.26 and 2 at 3.30 Å) [KSe₆ octahedron, angles 73 to 105°]", "Tb": "6 Se at 2.86 Å [TbSe₆ octahedron, angles 84 to 93°]", "Zr": "6 Se at 2.72 Å [ZrSe₆ octahedron]", "Se1": "1 Zr at 2.72 Å, 2 Tb at 2.86 Å and 2 K at 3.25 Å", "Se2": "1 Zr at 2.72 Å, 2 Tb at 2.86 Å and 2 K at 3.26 and 3.30 Å"}, "lowest_mixture_of_other_formulas": [{"formula": "KTbSe2", "space_group": "R-3m", "share_of_atoms": 0.727, "formation_energy_eV_per_atom": -2.06, "structure_is_by_analogy": true}, {"formula": "ZrSe2", "space_group": "P-3m1", "share_of_atoms": 0.273, "formation_energy_eV_per_atom": -1.57, "structure_is_from": "the Materials Project"}], "energy_above_that_mixture_meV_per_atom": 14}, "structure": {"cell": {"a": 7.043, "b": 12.113, "c": 8.049, "beta": 107.42}, "sites": [["K", "4g", 0, 0.1707, 0], ["Tb", "4h", 0, 0.3332, 0.5], ["Zr", "2c", 0, 0, 0.5], ["Se", "4i", 0.2478, 0, 0.2978], ["Se", "8j", 0.2296, 0.1583, 0.7036]], "relaxed_in": "r²SCAN+rVV10", "before_relaxation": {"source": "a calculated one from the Alexandria database", "space_group": "C2/m", "cell": {"a": 7.111, "b": 12.218, "c": 8.227, "beta": 107.11}, "sites": [["K", "4g", 0, 0.1699, 0], ["Tb", "4h", 0, 0.3331, 0.5], ["Zr", "2c", 0, 0, 0.5], ["Se", "4i", 0.2486, 0, 0.3012], ["Se", "8j", 0.2279, 0.1585, 0.7003]]}}, "notes_on_the_results": {"notes": ["Through its 6 Se, Tb shares edges with 3 Tb and 3 Zr. Through its 6 Se, Zr shares edges with 6 Tb. That count leaves out K.", "The formation energy is relative to bcc K, hcp Tb (taken without spin, though weak 5d moments would lower that metal by about 20 meV per atom in r²SCAN with 4f frozen), ω-Zr (lower in r²SCAN+rVV10 than its usual form) and trigonal Se.", "No moments survive from a start with parallel spins.", "The band gap is indirect, from Γ to the zone-boundary point k = (0, 1, 0). The least direct gap lies at the zone-boundary point k = (0, 1, 0). Here k is in the reciprocal axes of the conventional cell."], "on_the_method": {"known_error": "On compounds with a large volume per atom in our tests, it missed measured formation enthalpies by 0.06 eV per atom and volumes by 1.7% on average. Its competing phases and elements may have used any of our builds. Put on one zero, their energies agreed within 0.13 meV per atom in nine of ten, but about one magnetic run in fifty ended in another state."}}, "run_times": {"relaxation_and_ground_state": ["The learned potential PET-OMat, first guess at the structure, which DFT may not use (11 atoms): 10 s on 4 vCPUs (AMD EPYC).", "Our DFT code, r²SCAN+rVV10 single point (11 atoms, 30 k-points, spin-polarised): 30 s on 4 vCPUs (Intel Xeon).", "Our DFT code, r²SCAN+rVV10 single point (11 atoms, 108 k-points): 12 s on 16 vCPUs (Intel Xeon).", "Our DFT code, r²SCAN+rVV10 relaxation (11 atoms, 30 k-points, 5 steps): 10 s on 16 vCPUs (Intel Xeon).", "Our DFT code, r²SCAN+rVV10 single point with band energies (11 atoms, 30 k-points, bands at 77 k-points): 14 s on 16 vCPUs (Intel Xeon).", "Our DFT code, r²SCAN+rVV10 single point with band energies (11 atoms, 30 k-points, bands at 10 k-points): 22 s on 4 vCPUs (Intel Xeon).", "Together these used 14 vCPU-minutes."]}}